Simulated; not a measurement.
{"formula": "Sc8SbAs3Te4", "space_group": "R-3m", "property": "electric field gradients and quadrupole couplings", "method": {"name": "r²SCAN", "program": "dft", "known_error": "In our tests on 74 crystals, 83 quadrupole couplings of various elements lay typically 10% from the measured ones, and within 25% four times in five, though small ones can be far off."}, "notes": ["The gradients are for atoms at rest. Vzz is the tensor's principal value of largest size. A coupling is the size of eQVzz/h, for the isotope's tabulated quadrupole moment Q (Stone, IAEA, INDC(NDS)-0833, 2021). A site's number counts its element's sites in the structure's order.", "Spin–orbit coupling is left out, which can move the gradients at and beside Sb and Te. In our tests it moved some heavy elements' by next to nothing, and Bi's in Bi₂Se₃ by over half."], "caution": "Some of these results are doubtful; see the notes after them.", "values": {"sites": {"Sc1": {"Vzz_1e21_V_per_m2": -0.04, "asymmetry": 0.0, "isotope": "45Sc", "quadrupole_coupling_size_MHz": 0.234, "highest_NQR_line_MHz": 0.05}, "Sc2": {"Vzz_1e21_V_per_m2": -0.39, "asymmetry": 0.64, "isotope": "45Sc", "quadrupole_coupling_size_MHz": 2.06, "highest_NQR_line_MHz": 0.422}, "Sb": {"Vzz_1e21_V_per_m2": 0.52, "asymmetry": 0.0, "isotope": "121Sb", "quadrupole_coupling_size_MHz": 6.83, "highest_NQR_line_MHz": 2.05}, "As": {"Vzz_1e21_V_per_m2": -0.46, "asymmetry": 0.24, "Vzz_axis": "at right angles to c", "isotope": "75As", "quadrupole_coupling_size_MHz": 3.46, "highest_NQR_line_MHz": 1.75}, "Te1": {"Vzz_1e21_V_per_m2": 3.93, "asymmetry": 0.0}, "Te2": {"Vzz_1e21_V_per_m2": -3.09, "asymmetry": 0.98}}}, "structure": {"cell": {"a": 8.066, "c": 20.126}, "sites": [["Sc", "6c", 0, 0, 0.2624], ["Sc", "18h", 0.1594, 0.8406, 0.5934], ["Sb", "3a", 0, 0, 0], ["As", "9e", 0.5, 0, 0], ["Te", "3b", 0, 0, 0.5], ["Te", "9d", 0.5, 0, 0.5]], "relaxed_in": "r²SCAN", "starting_structure": "a calculated one from the Alexandria database"}, "ground_state": {"method": "r²SCAN", "program": "dft", "energy_above_hull_meV_per_atom": 47, "magnetic_order": "none"}, "notes_on_the_results": {"notes": ["At As, a coarser mesh of k-points changes the gradient by 8%.", "By Löwdin's projections, As's p orbital along the axis of Vzz holds 1.39 electrons, and the two across it 1.40 each on average. These counts move charge from anions to cations, so they compare only between sites with like neighbours, and to about 0.03 electron. In our tests an imbalance of under 0.2 electron followed the gradient poorly.", "At Sc1, Sc2, Sb, Te1 and Te2, a coarser mesh of k-points may change the gradient by up to a quarter, or by 0.04 × 10²¹ V/m² where it is small.", "Where the asymmetry is near 1, Vzz's sign and axis say little."]}, "run_times": {"this_property": ["r²SCAN single point with electric field gradients (16 atoms, 8×8×8 k-mesh): 19 s on 16 vCPUs (AMD EPYC).", "r²SCAN single point with electric field gradients (16 atoms, 6×6×6 k-mesh): 24 s on 4 vCPUs (AMD EPYC).", "r²SCAN single point (16 atoms, 700 k-points): 35 s on 16 vCPUs (AMD EPYC).", "Together these used 16 vCPU-minutes."]}}